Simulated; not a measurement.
{"formula": "VRu2Zn", "space_group": "Cmcm", "property": "plasma frequency and Fermi velocity", "method": {"name": "r²SCAN", "program": "The DFT code and BoltzTraP2 26.3.1", "known_error": "In our tests on 28 metals, its plasma frequencies missed the measured ones by 13% in the median and were mostly too high, most of all in the magnets Fe and FeSn, at 1.7 and 2.6 times the measured."}, "notes": ["BoltzTraP2 interpolated the bands from 324 irreducible k-points. The sums over the Fermi surface are at 300 K, without spin–orbit coupling. The plasma frequency is Drude's, unscreened. All electrons are taken to have one mean free path λ, which isn't calculated. Correlations that make electrons heavier are left out."], "caution": "The crystal's structure or ground state is in some doubt; see the notes after the results.", "structure": {"cell": {"a": 5.993, "b": 8.409, "c": 4.201}, "sites": [["V", "4c", 0, 0.1386, 0.25], ["Ru", "8g", 0.2421, 0.8795, 0.25], ["Zn", "4c", 0, 0.6258, 0.25]], "relaxed_in": "r²SCAN", "starting_structure": "a calculated one from the Alexandria database"}, "values": {"plasma_frequency_eV": 3.59, "rms_fermi_velocity_1e5_m_per_s": 2.99, "resistivity_times_mean_free_path_1e-16_ohm_m2": 12.7, "lowest_plasma_frequency_eV": 3.22, "highest_plasma_frequency_eV": 3.95, "resistivity_times_mean_free_path_along_best_axis_1e-16_ohm_m2": 10.3, "resistivity_times_mean_free_path_along_worst_axis_1e-16_ohm_m2": 16.1}, "ground_state": {"method": "r²SCAN", "program": "dft", "energy_above_hull_meV_per_atom": 29, "magnetic_order": "none"}, "notes_on_the_results": {"notes": ["The plasma frequency is 3.95 eV along c, 3.55 along b and 3.22 along a, with a root mean square of 3.59. On their own k-mesh, these sums have 0.73 states per eV and atom at the Fermi level.", "The resistivity times λ is 10.3 × 10⁻¹⁶ Ω m² along c, 13.1 along b and 16.1 along a, with a harmonic mean of 12.7.", "The remaining notes are on the crystal's structure and ground state.", "Another structure of this formula, one from the Materials Project in space group Fm-3m, lies 9 meV per atom below the crystal."]}, "run_times": {"this_property": ["r²SCAN single point with band energies (8 atoms, 420 k-points, bands at 128 k-points): 38 s on 4 vCPUs (Intel Xeon).", "r²SCAN single point with band energies, 2 runs (8 atoms, 420 k-points): 6 s (bands at 324 k-points) and 16 s (bands at 320 k-points) on 16 vCPUs (AMD EPYC).", "BoltzTraP2, band interpolation and Boltzmann transport, 2 runs (8 atoms): 3 s (7 bands, 324 irreducible k-points) and 4 s (6 bands, 128 irreducible k-points) on 4 vCPUs (AMD EPYC).", "Together these used 8.9 vCPU-minutes."]}}